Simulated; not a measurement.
{"property": "capture of carriers at a defect's level", "host": "crystalline InGaZnO₄, with Ga and Zn ordered in rows", "formula": "InGaZnO4", "space_group": "P2/m", "defect": "Hf on a site of In next to a vacancy of Zn", "symbol": "Hf_In–v_Zn", "level": "(+1/0)", "lies_on": "site 1 of In's 2 kinds (6 O at a mean 2.19 Å in the crystal)", "method": "Every value is calculated by DFT, and not measured, in our plane-wave PAW DFT code. Each is under its method's name: the screened hybrid HSE06; DD-r²SCAN, which is r²SCAN with a share of 1/ε∞ = 0.247 of unscreened exact exchange; the middle-range hybrid HISS; or plain r²SCAN, whose gap is too narrow. The cell has 168 sites, on r²SCAN's lattice, with one mean-value k-point and smooth cutoffs centred on 510 eV (HSE06 and HISS) and 540 eV (DD-r²SCAN and r²SCAN). Each charge's start came from a search of many sites, shapes and spins in r²SCAN and HSE06, on an earlier build. HSE06 relaxed those starts. To find two states that a downhill path joins, one charge's structure is then given the other charge and relaxed. Each method relaxed both states at those spins, and followed each along the line through the minima, with closed shells kept unpolarised. Lower electronic states were searched for at both minima's structures, and not at the other points. The points take a looser SCF tolerance than the default, which moved a test's energy by under 0.2 meV. Where the carrier leaves its orbital on the defect, the difference of the two curves is extended as a straight line. Levels have Kumagai and Oba's correction (Phys. Rev. B 89, 195205), and count from that method's own band edges. The ions beyond the cell are added, as a second vibration that a point charge displaces, to the relaxation energies, Huang–Rhys factors, light, barriers and cross-sections. Cross-sections follow Alkauskas, Yan and Van de Walle (Phys. Rev. B 90, 075202), on each method's anharmonic curves. All take HSE06's electron–phonon coupling with the bands within 26 meV of the edge, uncorrected for the cell's charge, and a point charge's Sommerfeld factor at HSE06's harmonic mean mass. That analysis is by our own code. There is no spin–orbit coupling, dispersion term, vibrational entropy or narrowing of the gap by vibrations.", "lab_check": {"result": "This kind missed most of the marks that were set before it was compared with measurements. Only its levels passed. The figures are HSE06's, mostly for Si, Ge and GaN, and no gate oxide or silicon nitride was checked.", "levels": "Passed in HSE06 and DD-r²SCAN, and missed in the other two. 55 of 57 were found, and missed by 0.13 eV on average (10% of the gap), and by up to 0.67. DD-r²SCAN's missed by 0.13, HISS's by 0.18 and r²SCAN's by 0.28. Differences within a host missed by 0.14 eV, which is 90% of their mean size, though those over 0.2 eV had the right sign in 93% of pairs. The only three in oxides (Ga₂O₃ and ZnO) were all about 0.4 eV too shallow (34 to 71% of their depth). HSE06's gaps of GaN and AlN are 8% too narrow, and the other hybrids' 5 to 16% too wide. Oxides' gaps may be further off.", "relaxation_energies": "Missed. 20 were too large by 0.17 eV on average (53% of the measured mean), as an offset and not a factor, and the other hybrids' were larger still. In GaN about 0.07 eV of that comes from how the measured ones are defined. Changes within a host were good to 28%, and those over 0.1 eV had the right sign in 96% of pairs. Ten phonon energies were 37% too low, largely as they leave out the ions beyond the cell.", "light": "Missed. All 16 energies were too low, by 0.45 eV on average (17%; DD-r²SCAN's missed by 12% and HISS's by 11%) and by up to 1.3 in ZnO, though changes over 0.2 eV within a host all had the right sign. Ten widths in GaN were within 11% on average, but their order was unreliable.", "cross_sections": "Missed badly. 30 of 44 got a value. The 16 that release under three times their relaxation energy were off by a median factor of 10, and by up to 10⁵. The other 14 were off by a median factor of about 6,000, and by up to 10¹⁰ or more, nearly all too low, as were all 7 at attractive centres.", "barriers": "Missed. The cross-sections' own had a value for only 11, which missed by 0.02 eV on average, or as much as their size. Of the 16 classical barriers on the curves, 8 were under 0.1 eV, and the rest were 0.12 to 2.3 eV. So a high barrier or a small cross-section here doesn't show that the real capture is slow."}, "known_error": "A random sample, of 69 levels of 25 defects, was repeated in HSE06 in a cell about twice as large, at one k-point. In gaps over 2 eV the levels moved by 0.3% of the gap on average, the relaxation energies by 1.5% of their mean and the barriers by 5% of theirs. In narrower gaps those were 1.3%, 7% and 27%, the last mostly in a few cases. Cross-sections typically moved under twofold, but at worst by over 10⁵ (in Ge). By the later, fuller set of those repeats, about one in nine distances between the minima, and one in seven Huang–Rhys factors, moved by 10% or more. Searching 26 crossings in all coordinates changed their barriers by about 20% of their mean, and lowered 5 by over 0.1 eV. In a small cell, VASP's HSE06 repeated 172 sums of the two relaxation energies to 0.3% of their mean in the wider gaps, and to 0.5% in the narrower. In one more it ended in another electronic state, and was 55% higher. A barrier that rests on an extended curve is rough. Searching 61 defects again, with three times the random moves, found a lower state at 7 of their 183 stable charges (4%).", "definitions": "Q is the mass-weighted distance along the straight line from the higher charge's minimum (x = 0) to the lower's (x = 1). A charge's relaxation energy is its energy at the other's structure above its own minimum. Its phonon energy is from the cell's curvature along Q about that minimum, and its Huang–Rhys factor counts the phonons in its relaxation. A barrier on the curves is the least classical energy at which the two states meet, with the carrier at its band's edge. Tunnelling or a crossing off the line can make a real activation energy far lower, and a repulsive centre's field adds to it. Marcus's is (released − λ)²/4λ, for the mean relaxation energy λ, where the two are within twofold. A capture is inverted if it releases more than the final charge's relaxation energy. Light's energies are vertical ones, between the level and that band's edge. They're given where they lie in the gap and both charges keep the carrier on the defect, and don't show that it glows. A width is at half height, for a Gaussian. It takes one vibration along the line for all those in the cell, and so is narrower than they would give wherever soft and stiff ones both take part. A cross-section is for direct capture by many phonons alone, into one final structure, and is the coefficient over √(3kT/m), with the density-of-states mass. It leaves out capture through excited or hydrogen-like states, other vibrations, Auger capture and light, so a real one can be far larger. The carrier is taken to be in its band, though many oxides trap holes by themselves. A host's atom between the sites, with an empty site beside it, has sometimes just swung aside by about 1 Å, with its bonds whole. A small v is a vacancy.", "notes_with_values_in_HSE06_unless_they_name_another_method": ["Some of these results are doubtful; see the notes after them."], "band_gap_eV": {"HSE06": 3.02, "DD-r²SCAN": 4.08, "HISS": 4.04, "r²SCAN": 1.79}, "level_above_valence_band_eV": {"HSE06": 0.36, "DD-r²SCAN": 0.94, "HISS": 0.81}, "distance_between_the_minima_u½Å": {"HSE06": 5.61, "DD-r²SCAN": 5.97, "HISS": 6.06}, "longest_move_of_an_atom_Å": {"HSE06": 0.29, "DD-r²SCAN": 0.31, "HISS": 0.31}, "part_of_each_relaxation_energy_from_ions_beyond_the_cell_eV": 0.26, "states": [{"charge": 1, "net_spin_μB": 0, "structure_in_HSE06": "One Hf lies 0.47 Å from a 6-fold site of In, with 7 O at 2.09 to 2.35 Å. A 5-fold site of Zn is empty, 3.22 Å from the Hf.", "relaxation_energy_eV": {"HSE06": 0.57, "DD-r²SCAN": 0.78, "HISS": 0.92}, "phonon_energy_meV": {"DD-r²SCAN": 29}, "Huang_Rhys_factor": {"DD-r²SCAN": 22.0}}, {"charge": 0, "net_spin_μB": 1, "structure_in_HSE06": "One Hf lies 0.54 Å from a 6-fold site of In, with 7 O at 2.01 to 2.44 Å. A 5-fold site of Zn is empty, 3.10 Å from the Hf.", "relaxation_energy_eV": {"HSE06": 1.05, "HISS": 1.6}, "phonon_energy_meV": {"DD-r²SCAN": 28}, "Huang_Rhys_factor": {"DD-r²SCAN": 41.0}}], "electron_capture": {"reaction": "Hf_In–v_Zn(+1) + e⁻ → Hf_In–v_Zn(0)", "centre": "attractive", "energy_released_eV": {"HSE06": 2.66, "DD-r²SCAN": 3.14, "HISS": 3.23}, "barrier_rests_on_an_extended_curve_in": "DD-r²SCAN", "emitted_light_eV": {"HSE06": 1.6, "DD-r²SCAN": 1.82, "HISS": 1.63}, "absorbed_light_that_frees_the_carrier_eV": {"DD-r²SCAN": 3.93}}, "hole_capture": {"reaction": "Hf_In–v_Zn(0) + h⁺ → Hf_In–v_Zn(+1)", "centre": "neutral", "energy_released_eV": {"HSE06": 0.36, "DD-r²SCAN": 0.94, "HISS": 0.81}, "barrier_rests_on_an_extended_curve_in": "DD-r²SCAN", "barrier_on_the_curves_eV": {"DD-r²SCAN": 0.0}, "emitted_light_eV": {"DD-r²SCAN": 0.16}, "absorbed_light_that_frees_the_carrier_eV": {"HSE06": 1.42, "DD-r²SCAN": 2.27, "HISS": 2.42}}, "agreement_between_methods": {"the_level_lies": {"in the gap's lower half": "HSE06, DD-r²SCAN and HISS"}, "the_electron's_capture_is": {"inverted": "HSE06, DD-r²SCAN and HISS"}, "the_hole's_capture_is": {"not inverted": "HSE06 and HISS", "inverted": "DD-r²SCAN"}}, "atoms_in_HSE06": {"orbital_that_takes_the_carrier": "By Löwdin's projections at x = 0 and one k-point, which can make like atoms differ, it has 81% on O6 (mostly p), and 2% on the half of the atoms that is furthest from the defect.", "bonds_and_near_distances_that_change_most_Å_from_+1_to_0": ["Ga1–O2 1.986 → 2.428", "O6–Zn1 2.477 → 2.134", "Ga1–O14 2.051 → 1.876", "O6–O1 2.992 → 3.145", "Zn1–O15 1.958 → 2.107", "O3–O1 2.614 → 2.755", "Ga3–O12 2.116 → 2.248", "Ga2–O11 2.108 → 2.240", "O1–O2 3.149 → 3.052"], "shortest_distances_between_a_vacancy's_neighbours_Å": ["O–O 2.61 → 2.75 (3.07 in the perfect crystal)", "O–O 2.81 → 2.90 (2.72 in the perfect crystal)", "O–O 2.99 → 3.15 (2.97 in the perfect crystal)", "O–O 3.12 → 3.06 (2.92 in the perfect crystal)", "O–O 3.15 → 3.05 (3.07 in the perfect crystal)", "O–O 3.40 → 3.40 (2.72 in the perfect crystal)"], "columns": "atom | place at x = 0, in Å from the defect's middle | move to x = 1, in Å | moments at x = 0 and 1, in μB | Bader charges likewise", "nearest_atoms": ["Hf1 | -0.88 0.49 1.26 | 0.09 -0.07 -0.07 | 0.01 0.00 | 2.77 2.75", "O1 | 0.94 -0.48 0.71 | -0.01 -0.04 0.06 | -0.73 0.02 | -0.84 -1.28", "O2 | 0.80 -2.52 -1.69 | -0.02 0.01 0.15 | -0.01 0.81 | -1.31 -0.78", "O3 | -0.93 0.47 -0.86 | -0.07 0.02 -0.07 | -0.09 0.00 | -1.28 -1.33", "O4 | -0.74 2.50 0.73 | 0.03 -0.04 0.01 | 0.00 0.00 | -1.33 -1.34", "O5 | -2.59 -0.60 0.67 | 0.01 -0.03 -0.02 | 0.00 0.00 | -1.35 -1.36", "O7 | -2.35 1.34 2.58 | 0.01 -0.01 0.00 | 0.00 0.00 | -1.35 -1.34", "O9 | 0.78 1.34 2.69 | 0.03 0.05 0.07 | -0.04 0.00 | -1.34 -1.36", "O10 | 0.78 -0.49 -3.64 | -0.03 -0.04 -0.02 | 0.01 0.00 | -1.31 -1.31", "Ga1 | 0.82 -2.38 -3.67 | 0.02 0.04 -0.29 | 0.00 0.01 | 2.00 1.98", "Zn1 | 2.47 0.43 -3.91 | 0.02 0.02 0.20 | 0.02 0.00 | 1.35 1.37", "Ga2 | 4.29 -0.52 -1.30 | -0.10 0.07 0.00 | 0.01 0.00 | 2.00 1.99", "Ga3 | 2.57 2.51 -1.30 | 0.00 -0.13 0.01 | 0.01 0.00 | 2.00 1.99", "O11 | 4.18 -0.43 -3.41 | 0.07 -0.05 -0.13 | 0.04 0.00 | -1.31 -1.34", "O12 | 2.59 2.35 -3.41 | -0.02 0.08 -0.13 | 0.05 0.00 | -1.31 -1.34", "O13 | -0.80 -3.34 -3.56 | 0.12 0.05 0.12 | 0.00 0.08 | -1.34 -1.30", "O15 | 2.48 0.44 -5.87 | -0.02 -0.02 0.05 | 0.00 0.00 | -1.31 -1.30"]}, "host_crystal": {"primitive_cell_Å": ["6.6346 0.0248 0.0275", "-1.6479 2.8543 0.0000", "1.6985 0.9806 8.6074"], "supercell_matrix": [[-2, -3, 1], [0, 3, -1], [-1, -3, -1]], "nearest_image_Å": 13.2, "means_over_directions_in_r²SCAN": {"optical_permittivity": 4.05, "static_permittivity": 11.9, "mean_longitudinal_optical_phonon_meV": 70}, "masses_of_one_band_and_valley_in_HSE06": {"electron": {"density_of_states": 0.25, "harmonic_mean": 0.25}, "hole": {"density_of_states": 2.1, "harmonic_mean": 1.7}}}, "notes_on_the_results": {"notes_with_values_in_HSE06_unless_they_name_another_method": ["This Hf_In–v_Zn(+1) lies 0.51 eV above the lowest that was found at that charge, and so is metastable. The level between the two charges' lowest states is at 0.88 eV from the valence band's edge.", "Hf_In–v_Zn(+1) has opposed moments, and may be a broken-symmetry stand-in for its true spin state.", "In HSE06 and HISS the two states didn't keep one localised orbital and their own minima along the line, so there are no curves.", "In DD-r²SCAN the carrier changes its orbital on the defect between the minima. The curves keep to one orbital, so barriers beyond that change are less sure.", "In r²SCAN a carrier spread over the cell on relaxing, so there are no values."]}, "run_times": ["HSE06 relaxation and search for lower electronic states in our DFT code, 4 runs (167 atoms): 29 to 114 s each on one H100.", "HSE06 in our DFT code: both charges' relaxations, the points of both curves, and the searches for lower electronic states (167 atoms): 350 s on one H100.", "HSE06 relaxation of the perfect supercell, and band edges in the primitive cell, in our DFT code (168 atoms): 20 s on one H200.", "HSE06 electron–phonon couplings with the band edges in our DFT code (167 atoms): 221 s on one H100.", "DD-r²SCAN in our DFT code: both charges' relaxations, the points of both curves, and the searches for lower electronic states (167 atoms): 508 s on one H100.", "DD-r²SCAN relaxation of the perfect supercell, and band edges in the primitive cell, in our DFT code (168 atoms): 27 s on one H200.", "HISS in our DFT code: both charges' relaxations, the points of both curves, and the searches for lower electronic states (167 atoms): 567 s on one H100.", "HISS relaxation of the perfect supercell, and band edges in the primitive cell, in our DFT code (168 atoms): 41 s on one H200.", "r²SCAN in our DFT code: both charges' relaxations, the points of both curves, and the searches for lower electronic states (167 atoms): 2,398 s on 32 vCPUs (AMD EPYC 9755).", "r²SCAN relaxation of the perfect supercell, and band edges in the primitive cell, in our DFT code (168 atoms): 18 s on 32 vCPUs (AMD EPYC)."]}